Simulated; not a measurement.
{"formula": "TmFe2O4", "space_group": "C2/m", "property": "magnetic ground state among collinear orders", "method": {"name": "r²SCAN+U (U = 2.5 eV on Fe)", "program": "our DFT code", "known_error": "On oxides and halides with a U in our tests, it told rightly whether a magnet has a net moment or is an antiferromagnet in 158 of 184, missed measured ordered moments by 0.3 μB on average, and gave an order to 10 of 11 that really have none. Its competing phases and elements may have used one too. Put on one zero, their energies agreed within 0.13 meV per atom in nine of ten, but about one magnetic run in fifty ended in another state."}, "notes": ["The moments are spins alone, and a site's is that within a sphere whose radius is about 0.4 of its atom's shortest bond.", "A label such as O1 counts that element's sites, in the structure's order.", "Tm is calculated as trivalent, with its 4f electrons held in the core, so their moment and levels are left out. Its PAW file is pslibrary's, regenerated with an added f projector that was set by agreement with VASP.", "With a U, an order of the d orbitals can distort a crystal far more than it really does."], "caution": "Some of these results are doubtful; see the notes after them.", "values": {"magnetic_order_without_4f_moments": "antiferromagnetic", "kind_of_order_is_decided_in_this_method": true, "net_moment_without_4f_moments_μB_per_formula_unit": 0.0, "site_moments_without_4f_moments_μB": {"Fe": [3.63, -3.63], "O1": [0.16, -0.16], "O2": [0.08, -0.08]}, "list_of_orders": [{"order": "spins opposed in 1/3 of the Fe–Fe pairs at 3.08 Å and 1/3 at 6.27 Å", "energy_meV_per_magnetic_atom": -11.0}, {"order": "the ground state's order (spins opposed in 1/3 of the Fe–Fe pairs at 3.08 Å and 2/3 at 6.27 Å)", "energy_meV_per_magnetic_atom": -7.0}, {"order": "spins opposed in 2/3 of the Fe–Fe pairs at 3.08 Å and 2/3 at 6.27 Å", "energy_meV_per_magnetic_atom": -2.0}, {"order": "spins opposed in none of the Fe–Fe pairs at 3.08 Å and all at 6.27 Å", "energy_meV_per_magnetic_atom": -1.1}, {"order": "parallel spins", "energy_meV_per_magnetic_atom": 0}, {"order": "spins opposed in all of the Fe–Fe pairs at 3.08 Å and all at 6.27 Å", "energy_meV_per_magnetic_atom": 12.8}]}, "structure": {"cell": {"a": 5.997, "b": 3.463, "c": 8.525, "beta": 103.19}, "sites": [["Tm", "2a", 0, 0, 0], ["Fe", "4i", 0.2152, 0, 0.6416], ["O", "4i", 0.129, 0, 0.3843], ["O", "4i", 0.2938, 0, 0.8776]], "relaxed_in": "r²SCAN+U (U = 2.5 eV on Fe)", "starting_structure": "a calculated one from the Materials Project"}, "ground_state": {"method": "r²SCAN+U", "program": "our DFT code", "energy_above_hull_meV_per_atom": 56}, "notes_on_the_results": {"notes": ["By their coarse meshes of k-points, the list's energies can be several meV off.", "The crystal's structure is within 0.1 Å of space group R-3m.", "The crystal's relaxation began in space group R-3m with 7 atoms in the primitive cell, and didn't keep that symmetry.", "Another structure of this formula, one built by analogy with a form of YFe₂O₄, in space group C2/m, lies 30 meV per atom below the crystal.", "The lowest calculated mixture of competing phases rests on the fitted energy of Fe, with which that metal's compounds are usually off by 0.1 eV for each of its atoms, and seldom by over 0.3. Alloys and other metal-rich compounds of Fe are left out in r²SCAN+U, and one of them might lower the mixture.", "Spins are parallel out to 3.08 Å, and opposed in all of the Fe–Fe pairs at 3.11 Å and in 2/3 at 3.46 Å.", "This is the lowest state found from ten collinear starts. The list's distances and energies, per Fe, are from rougher runs with fewer k-points, on the structure relaxed from parallel spins. With the two compared states relaxed and with the full k-points, this state lies 10.9 meV per Fe below parallel spins. The order that is lowest in the list ends 0.7 meV per Fe above this one. The list leaves out further states, from +1.9 up.", "The electrons with a U may settle in several states, and this is the lowest that a search found in this cell. The orbitals with a U have less symmetry than the starting structure, and the atoms were free to follow. A run that starts from free atoms' orbitals, with high parallel spins, ends instead in another metallic state. That lies 37 meV per atom above the lowest state that a search of the orbitals finds, with both on a starting guess that a learned potential had relaxed and DFT hadn't.", "The crystal comes out as a metal with its U, which suits insulators: a U favours moments, and an order of charges or orbitals that would open a gap can be missed."]}}